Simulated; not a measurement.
{"formula": "Co21In2B6", "space_group": "Fm-3m", "property": "magnetic moments under pressure", "method": {"name": "r²SCAN, from cells of slightly less and more volume with the shape and atoms relaxed, at 0 K", "program": "dft", "known_error": "In our tests of r²SCAN on three strongly magnetic metals, the net moment's fall with pressure was within 12% of the measured one in two of them, but three times too small in YFe₂, and in 29 crystals whose d ln m/d ln V was 1 or more, another meta-GGA found no magnetic order in half, and typically differed by a factor of two in the rest."}, "notes": ["The remaining notes are on the crystal's structure and ground state.", "r²SCAN puts the magnetic metals Cr, Fe and Co too low in energy beside many of their compounds, so one that has been made can seem unstable, most of all where that element is among its competing phases.", "r²SCAN can give a metal moments that are too large, or that the real one lacks, and can choose the wrong order."], "values": {"log_moment_slope_with_log_volume": 1.5, "hydrostatic_bulk_modulus_GPa": 207}, "structure": {"cell": {"a": 10.538}, "sites": [["Co", "4a", 0, 0, 0], ["Co", "32f", 0.3877, 0.3877, 0.3877], ["Co", "48h", 0, 0.1707, 0.1707], ["In", "8c", 0.25, 0.25, 0.25], ["B", "24e", 0.2699, 0, 0]], "relaxed_in": "r²SCAN", "starting_structure": "a calculated one from the Materials Project"}, "ground_state": {"method": "r²SCAN", "program": "dft", "energy_above_hull_meV_per_atom": 60, "magnetic_order": "ferromagnetic"}, "notes_on_the_results": {"notes": ["With 2% less and more volume (steps of 0.02 in ln V), and the shape and atoms relaxed, in the same magnetic order, the pressure changes by +4.35 and −3.94 GPa, which is a bulk modulus of 207 GPa.", "The integral of the spin density's size, which is 1.19 μB per atom, changes by −3.04% when squeezed and by +2.96% when stretched, so d ln m/d ln V is 1.50. The net moment changes by −0.943 and +0.951 μB per formula unit."]}, "run_times": {"this_property": ["r²SCAN relaxation in a fixed cell, 3 runs (29 atoms, 7×7×7 k-mesh, spin-polarised): from 37 s (3 steps) to 68 s (4 steps) on 16 vCPUs (AMD EPYC), summing to 2.7 min."]}}